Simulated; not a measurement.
{"title": "The resistivity that dilute Al adds to Ru", "method": "Plane-wave PAW DFT in our DFT code, at 570 eV with a Fermi–Dirac smearing of 0.1 eV. In a small cell of 72 sites, r²SCAN relaxed each defect from one or more shaken starts with no symmetry, and the lowest end was searched for lower electronic and magnetic states in each functional but LAK, which is run without spin, and only where r²SCAN finds no moment. A moment that gains under 0.01 eV is dropped. That form, and up to two within 0.2 eV of it, were then relaxed with their symmetry held in a large cell of 216 sites at the crystal's own lattice, which chose between them. The resistivity is that of a lone defect in the infinite metal, to all orders in the large cell's self-consistent potential (on 4×4×4 k-points), and is averaged over its equivalent sites and orientations. One at.% is one defect for each 100 of the crystal's atoms. PBEsol, RPBE and LAK take the same structure, scaled to their own volume of the crystal. It's the cold, dilute limit, with no phonons, clusters or Kondo effect, and with no spin–orbit coupling unless that is named.", "our tests": "In our r²SCAN tests on about ten symmetric defects in six good metals, a denser mesh or a smearing of 0.04 eV changed the resistivity by at most 2%, and a cell of half the size by at most 4% (or 5% for one very weak scatterer). On 28 impurities' places, about twice as many fresh starts of the same kinds found nothing lower by more than about 0.01 eV, but other kinds of start often did. The functionals' spread is no bound on the error. Where H, B, C, N, O, F, P, S, Cl or Ar stands for a host atom, it was also searched from farther off that site. That found a lower form or pair at about one site in five, as their records say. Other guests had that search only in a few roomy hosts. About 600 of the searched sites also had a wider search in VASP, which led to a still lower form or pair at about 4% of them, so some of the rest probably have one too.", "lab check": "This method passed its lab check on elemental metals. The main method differed from the measured residual resistivities of 67 solutes and vacancies, in 12 elemental metals, by 30% on average, where our limit for passing is 35%. The 6 vacancies were off by a factor of 1.6 on average (5 too high), and the 12 solutes in cobalt by a factor of 1.6 on average (11 too low). The worst was a magnetic solute, too low by a factor of 4.9 in r²SCAN, but within a quarter in three other functionals. The main method differed from 6 less certain values, among them Ru's only two, by a factor of 2.3 on average. We found no measurement for Rh, Ir or a compound.", "host": {"formula": "Ru", "structure": "hcp", "space group": "P6_3/mmc (194)", "a, b and c in r²SCAN, Å": [2.705, 2.705, 4.264]}, "defects": [{"defect": "Al on the Ru site", "the added resistivity in the dilute limit, in µΩ·cm per at.%, as a mean over directions": {"r²SCAN": 7.06, "PBEsol": 7.09, "RPBE": 7.13, "LAK": 7.15}, "the methods' range, as % of their mean": 1, "that resistivity along each axis, in r²SCAN": {"a": 7.46, "c": 6.25}, "that resistivity from the small cell, in r²SCAN": {"relaxed": 7.06, "with the host's atoms left on their sites": 7.06}, "the relaxed defect, in r²SCAN": {"nearest atoms' distances from it, Å (and those of their sites in the perfect crystal)": ["6 Ru at 2.67 (2.64)", "6 Ru at 2.72 (2.70)"], "largest move of a host atom, Å": 0.03, "swelling of the crystal at a fixed number of sites, Å³, from the stress": 0.8, "Bader charge, e": 2.04}, "search": {"starts": 1}}], "series": ["The resistivity of Al in place of an atom in conductors for wiring", "The resistivity of foreign atoms on the Ru site of Ru"], "structures, in r²SCAN": {"crystal": {"primitive vectors, Å": [[2.7045, 0.0, 0.0], [-1.3523, 2.3422, 0.0], [0.0, 0.0, 4.2635]], "atoms, Å": ["Ru 0 1.5615 1.0659", "Ru 1.3523 0.7807 3.1976"], "supercell, in primitive vectors": [[3, -3, 0], [-3, -6, 0], [0, 0, -4]]}, "Al on the Ru site": {"place in the crystal, Å": [0.0, 1.561, 1.066], "nearest atoms, from there": ["Al 0 0 0", "Ru 0 1.563 -2.162", "Ru 0 1.563 2.162", "Ru 1.353 -0.781 -2.162", "Ru 1.353 -0.781 2.162", "Ru -1.353 -0.781 -2.162", "Ru -1.353 -0.781 2.162", "Ru 2.721 0.009 0", "Ru 1.369 2.352 0", "Ru -1.369 2.352 0", "Ru 1.352 -2.361 0", "Ru -1.352 -2.361 0", "Ru -2.721 0.009 0", "Ru 2.702 1.56 -2.131", "Ru 2.702 1.56 2.131", "Ru 0 -3.12 -2.131", "Ru 0 -3.12 2.131", "Ru -2.702 1.56 -2.131", "Ru -2.702 1.56 2.131", "Ru 0 0 4.253", "Ru 0 0 -4.253"]}}, "run_times": ["r²SCAN relaxation of the perfect crystal in our DFT code (2 atoms): 9 s on 8 vCPUs (AMD EPYC).", "r²SCAN relaxations from several starts, without symmetry, in our DFT code (72 atoms): 982 s on 16 vCPUs (AMD EPYC).", "r²SCAN search for lower electronic states in our DFT code (72 atoms): 1,675 s on 16 vCPUs (AMD EPYC).", "PBEsol stresses of the perfect crystal, for its volume, in our DFT code (2 atoms): 14 s on 8 vCPUs (AMD EPYC).", "PBEsol search for lower electronic states in our DFT code (72 atoms): 205 s on 16 vCPUs (AMD EPYC).", "RPBE stresses of the perfect crystal, for its volume, in our DFT code (2 atoms): 15 s on 8 vCPUs (AMD EPYC).", "RPBE search for lower electronic states in our DFT code (72 atoms): 283 s on 16 vCPUs (AMD EPYC).", "r²SCAN relaxation in our DFT code (216 atoms): 330 s on 16 vCPUs (AMD EPYC).", "r²SCAN residual resistivity in our DFT code, 3 runs (72 to 216 atoms): 150 to 950 s each on 16 vCPUs (AMD EPYC).", "PBEsol residual resistivity in our DFT code (216 atoms): 718 s on 16 vCPUs (AMD EPYC).", "RPBE residual resistivity in our DFT code (216 atoms): 630 s on 16 vCPUs (AMD EPYC).", "LAK stresses of the perfect crystal, for its volume, in our DFT code (2 atoms): 19 s on 8 vCPUs (AMD EPYC).", "LAK residual resistivity in our DFT code, in which at least one calculation stopped for want of memory: 305 s on 16 vCPUs (AMD EPYC).", "LAK residual resistivity in our DFT code (216 atoms): 32 s on one H200.", "r²SCAN single point on the perfect supercell in our DFT code, 2 runs (72 to 216 atoms): 18 to 61 s each on 16 vCPUs (AMD EPYC).", "PBEsol single point on the perfect supercell in our DFT code (216 atoms): 57 s on 16 vCPUs (AMD EPYC).", "RPBE single point on the perfect supercell in our DFT code (216 atoms): 56 s on 16 vCPUs (AMD EPYC).", "r²SCAN stresses of the perfect crystal, for its volume, in our DFT code (2 atoms): 17 s on 8 vCPUs (AMD EPYC)."]}